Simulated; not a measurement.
{"formula": "C13H10ClFO3S2", "space_group": "P-1", "property": "Bader charges", "method": {"name": "r²SCAN+rVV10, with Bader's analysis of the density", "program": "our DFT code", "known_error": "In our tests on over 100 crystals, our DFT code's and VASP's mean charges of an element differed by 0.01 e in the median, and by about 0.3 e at most, in perchlorates, where our DFT code's match a calculation with all the electrons."}, "notes": ["Sites are numbered by element in the order of the structure's list, and are given only where an element's atoms differ by 0.05 e or more.", "A Bader charge is not an oxidation state: in a salt it's usually smaller, and in an alloy it also counts how the atoms share the space.", "Our own script averages the atoms' charges, and gives any maximum of the density on a bond between two like atoms of a non-metal or metalloid to those atoms.", "The remaining notes are on the crystal's structure and ground state.", "In a crystal of molecules, the gap in r²SCAN+rVV10 was typically 35 to 45% narrower than by G₀W₀ in our tests."], "structure": {"cell": {"a": 7.49, "b": 9.217, "c": 9.953, "alpha": 87.32, "beta": 81.94, "gamma": 72.06}, "sites": [["C", "2i", 0.0243, 0.0502, 0.1745], ["C", "2i", 0.068, 0.7179, 0.0116], ["C", "2i", 0.0636, 0.4456, 0.7856], ["C", "2i", 0.1226, 0.2111, 0.0036], ["C", "2i", 0.1657, 0.878, 0.8397], ["C", "2i", 0.1674, 0.0931, 0.0987], ["C", "2i", 0.2099, 0.3336, 0.351], ["C", "2i", 0.2127, 0.7612, 0.9326], ["C", "2i", 0.2242, 0.2029, 0.4525], ["C", "2i", 0.2407, 0.358, 0.8111], ["C", "2i", 0.2805, 0.2521, 0.9226], ["C", "2i", 0.3291, 0.7332, 0.4363], ["C", "2i", 0.4099, 0.3794, 0.7236], ["H", "2i", 0.1442, 0.2426, 0.5513], ["H", "2i", 0.1717, 0.1158, 0.4161], ["H", "2i", 0.2674, 0.4192, 0.3841], ["H", "2i", 0.2356, 0.6918, 0.3844], ["H", "2i", 0.2834, 0.2917, 0.2511], ["H", "2i", 0.3146, 0.0332, 0.1081], ["H", "2i", 0.2562, 0.8468, 0.4762], ["H", "2i", 0.3597, 0.7087, 0.946], ["H", "2i", 0.3715, 0.1504, 0.4682], ["H", "2i", 0.3816, 0.6547, 0.5173], ["O", "2i", 0.4438, 0.198, 0.9507], ["O", "2i", 0.4457, 0.4994, 0.7089], ["O", "2i", 0.5137, 0.2514, 0.659], ["S", "2i", 0.0415, 0.584, 0.6587], ["S", "2i", 0.1445, 0.5716, 0.1274], ["Cl", "2i", 0.337, 0.9404, 0.7439], ["F", "2i", 0.0662, 0.9356, 0.2643]], "relaxed_in": "r²SCAN+rVV10", "starting_structure": "a measured one from the Crystallography Open Database"}, "values": {"mean_charges_e": {"C": 0.24, "H": 0.07, "O": -1.19, "S": 0.26, "Cl": -0.19, "F": -0.69}, "charges_of_unlike_sites_e": {"C1": 0.53, "C2": -0.19, "C3": -0.4, "C4": 0.01, "C5": 0.11, "C6": 0.04, "C7": -0.1, "C8": 0.07, "C9": -0.01, "C10": 0.03, "C11": 1.02, "C12": 0.41, "C13": 1.67, "H1": 0.03, "H2": 0.02, "H3": 0.08, "H4": 0.05, "H5": 0.07, "H6": 0.17, "H7": 0.05, "H8": 0.14, "H9": 0.04, "H10": 0.09, "O1": -1.2, "O2": -1.22, "O3": -1.14, "S1": 0.19, "S2": 0.33}, "mean_basin_volumes_Å3": {"C": 8.9, "H": 6.4, "O": 16.8, "S": 23.4, "Cl": 28.9, "F": 15.8}}, "ground_state": {"method": "r²SCAN+rVV10", "program": "our DFT code", "energy_above_hull_meV_per_atom": 258, "magnetic_order": "none"}, "notes_on_the_results": {"notes": ["The remaining notes are on the crystal's structure and ground state.", "Its volume ends 7% smaller than in the measured structure from which it began. The calculation leaves out thermal and zero-point expansion."]}, "run_times": {"this_property": ["Our DFT code, r²SCAN+rVV10 single point with Bader charges (60 atoms, 60 k-points): 72 s on 16 vCPUs (Intel Xeon)."]}}